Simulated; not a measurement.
{"formula": "Nb0.25Gd0.75B2", "space_group": "P6/mmm", "property": "random alloy", "of": {"alloy": "Nb1-xGdxB2", "x": 0.75}, "method": {"name": "r²SCAN on a special quasirandom cell of 60 atoms, at 0 K and without the entropy of mixing", "program": "The DFT code, and icet 4.0 for the arrangement", "known_error": "We have no test on such alloys, and in our tests on eight alloys of two metals, the mixing energy missed the measured or fitted one by 17 meV per atom on average, and by 48 in Cu–Au."}, "notes": ["In our tests on metals, r²SCAN made strong magnets' moments 14% too large on average, and gave moments to many that have no magnetic order, which can also shift a mixing energy.", "The distances are means over each shared site's 12 nearest atoms."], "structure": {"cell": {"a": 3.239, "c": 3.797}, "sites": [[{"Nb": 0.25, "Gd": 0.75}, "1a", 0, 0, 0], ["B", "2d", "1/3", "2/3", 0.5]], "relaxed_in": "r²SCAN", "starting_structure": "one between the relaxed NbB2 and GdB2, both begun in the structure of NbB2, which is a calculated one from the Materials Project"}, "values": {"mixing_energy_meV_per_atom": -5.8, "interaction_parameter_eV_per_shared_site": -0.093, "formation_energy_eV_per_atom": -0.583, "net_spin_moment_μB_per_atom": 1.8, "mean_sizes_of_spin_moments_in_atomic_spheres_μB": {"Gd": 7.01, "Nb": 0.11}, "density_g_per_cm3": 7.83, "volume_Å3_per_atom": 11.5, "volume_above_vegards_law_percent": -0.7, "mean_nearest_neighbour_distances_Å": {"Nb–B": 2.61, "Gd–B": 2.68}}, "ground_state": {"method": "r²SCAN", "program": "dft", "energy_above_hull_meV_per_atom": 83}, "notes_on_the_results": {"notes": ["Among measured and predicted phases the hull is of GdNbB4 (P6/mmm), Gd2B5 (P2_1/c) and Gd, and lies 89 meV per atom below the end members in this structure, from which the mixing energy is taken.", "The mixing energy takes the end members on the cell's own k-points, and would be −5.8 meV per atom with them on their usual meshes. In our tests on small cells of metals, the k-points left errors of up to 4 meV per atom in the mixing energy.", "The cell's spins were started in the ferromagnetic order that was found for GdB2. No other start was tried, so a lower state may exist, and a real alloy's spins may be disordered. The mixing energy is taken from each end member's own lowest state, which for NbB2 has no moments.", "The structure is the supercell's average, in NbB2's symmetry, and the atoms lie up to 0.17 Å from its sites. A learned potential took the relaxation's first steps, and DFT finished it.", "The formation energy is relative to ferromagnetic hcp Gd, bcc Nb and α-rhombohedral B."]}, "run_times": {"this_property": ["r²SCAN single point, 4 runs (3 atoms): from 2 s (11×11×11 k-mesh, light settings) to 4 s (11×11×11 k-mesh, spin-polarised, light settings) on 4 vCPUs (AMD EPYC), summing to 12 s.", "r²SCAN relaxation, 2 runs (3 atoms, 6 steps): 4 s (1,584 k-points) and 8 s (8,820 k-points) on 4 vCPUs (AMD EPYC).", "r²SCAN single point with band energies (3 atoms, 2,028 k-points, bands at 540 k-points): 6 s on 4 vCPUs (AMD EPYC).", "The learned potential PET-OMat, first guess at the structure, which DFT may not use (3 atoms): 10 s on 4 vCPUs (AMD EPYC).", "r²SCAN single point, 19 runs: from 5 s (3 atoms, 294 k-points, spin-polarised) to 30 s (3 atoms, 3,000 k-points) on 4 vCPUs (Intel Xeon), summing to 3.5 min.", "r²SCAN single point, 7 runs (spin-polarised): from 3 s (12 atoms, 324 k-points, light settings) to 10 min (60 atoms, 150 k-points) on 16 vCPUs, summing to 11 min.", "r²SCAN relaxation, 5 runs (spin-polarised): from 8 s (3 atoms, 448 k-points, 2 steps) to 16 s (6 atoms, 605 k-points, 6 steps) on 4 vCPUs (Intel Xeon), summing to 60 s.", "r²SCAN relaxation, 7 runs (spin-polarised): from 5 s (6 atoms, 1,176 k-points, 4 steps) to 3.9 min (60 atoms, 4×4×4 k-mesh, 6 steps) on 16 vCPUs, summing to 5.1 min.", "r²SCAN single point with band energies (3 atoms, 20×20×20 k-mesh, bands at 414 k-points, spin-polarised): 40 s on 4 vCPUs (Intel Xeon).", "The learned potential PET-OMat, relaxations of the shaken end members, with the choice of their supercell (60 atoms): 27 s on 4 vCPUs (Intel Xeon).", "icet and the learned potential PET-OMat, search for a special quasirandom structure, and its relaxation to start DFT from (60 atoms): 29 s on 4 vCPUs (AMD EPYC).", "Together these used 4.8 vCPU-hours.", "Its runs, timed or not, include those on its pure end members."]}}